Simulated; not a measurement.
{"formula": "Ti3Ta3B4", "space_group": "Amm2", "property": "orbital make-up of the electronic states", "method": {"name": "r²SCAN, with Löwdin's projections of the states", "program": "our DFT code", "known_error": "In our tests on 61 crystals, our DFT code and VASP agreed within 0.05 eV on a centre and 1 point on a share nine times in ten, but another choice of orbitals often changes a share by 10 to 60% of itself, and typically moves a centre by 0.1 eV, or by 0.3 for an early metal's d and 0.7 for a metal's p."}, "notes": ["Our DFT code projects the states on free atoms' orbitals, made orthogonal by Löwdin's method, and our own script averages over energy, so counts and shares are approximate.", "The values leave out spin–orbit coupling."], "caution": "The crystal's structure or ground state is in some doubt; see the notes after the results.", "values": {"filled_shells": null, "shares_at_the_fermi_level_percent": null}, "structure": {"cell": {"a": 3.233, "b": 8.587, "c": 8.68}, "sites": [["Ti", "2a", 0, 0, 0], ["Ti", "4e", 0.5, 0.2482, 0.0718], ["Ta", "2a", 0, 0, 0.643], ["Ta", "4d", 0, 0.18, 0.3222], ["B", "2b", 0.5, 0, 0.2158], ["B", "2b", 0.5, 0, 0.4303], ["B", "4e", 0.5, 0.1059, 0.8214]], "relaxed_in": "r²SCAN", "starting_structure": "a calculated one from the Alexandria database"}, "ground_state": {"method": "r²SCAN", "program": "our DFT code", "energy_above_hull_meV_per_atom": 27, "magnetic_order": "ferromagnetic", "kind_of_order_is_decided_in_this_method": false}, "notes_on_the_results": {"notes": ["A run for this analysis departs from the ground state's: a moment differs by 0.44 μB. So one of the two isn't converged, or they are in different states. For that reason its figures, which follow, don't count as the crystal's values. Filled states per atom, of the shells that this analysis covers, with their centre, and in brackets their mean energies around the 10% and the 90% mark: Ti 3d, 2.9 electrons at −1.49 eV (−4.53 to −0.17); Ta 5d, 4.0 electrons at −2.46 eV (−6.32 to −0.48); B 2p, 2.6 electrons at −3.24 eV (−6.68 to −1.31). Energies are from the Fermi level, and states are counted down to −17 eV. A shell may have gaps between its marks, and a little weight in a distant band can pull either one far out.", "A run for this analysis departs from the ground state's: a moment differs by 0.44 μB. So one of the two isn't converged, or they are in different states. For that reason its figures, which follow, don't count as the crystal's values. States at the Fermi level, per eV and per atom of each element: Ti 3d 1.394, Ta 5d 0.764 and B 2p 0.170. So the states there are 54% Ti 3d, 30% Ta 5d, 9% B 2p and 8% in other orbitals. All the states, of both spins, per eV and atom: 0.776 at the Fermi level. Below it they average 0.878 over 0.3 eV and 0.662 over 1.5 eV, and above it 0.586 and 0.338. Within 1.5 eV of the Fermi level, and averaged over about 0.1 eV, that density is highest (0.89) at −0.10 eV, and stays above half of that from −1.13 to +0.33 eV. It is lowest (0.20) at +1.40 eV.", "The remaining notes are on the crystal's structure and ground state.", "The magnetic order is undecided, since the lowest states are too close to rank with confidence. DFT often gives a metal weak moments that the real one lacks, so this one's may not be real."]}, "run_times": {"this_property": ["Our DFT code, r²SCAN single point with density of states, 4 runs (10 atoms, 2,420-point k-mesh for the density of states, spin-polarised): from 90 s (396 k-points) to 2.8 min (1,377 k-points) on 16 vCPUs (AMD EPYC), summing to 7.7 min."]}}